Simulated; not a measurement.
{"material": "amorphous Hf₅₈Mg₄₂ oxide", "nominal_atomic_percent": {"Hf": 22.48, "Mg": 16.28, "O": 61.24}, "how_its_cells_were_made": "The learned potential PET-MAD-S 1.6 cooled 6 melts of about 98 atoms (starting temperature 4100 to 4400 K) at 90 to 280 K/ps, with its pressure corrected to DFT's, to 45% of their starting temperature, and then to 300 K in a few ps. VASP, in r²SCAN+rVV10 without spin, then relaxed each glass's atoms and volume at 0 K. Springs kept the hot anions from pairing. So fast a quench leaves more disorder than a real glass has, and the composition may really crystallise or unmix.", "cell": "Number 1 of 6. One cell's values scatter about the glass's.", "atoms_in_the_cell": {"Hf": 22, "Mg": 16, "O": 60}, "structure": {"method": "A learned potential's quench, last relaxed in r²SCAN+rVV10 by our DFT code.", "cubic_cell_side_angstrom": 10.667, "positions_angstrom": {"Hf": [[5.09, 9.46, 3.99], [10.62, 7.39, 1.23], [7.83, 6.2, 0.17], [7.9, 6.62, 7.28], [8.24, 2.96, 1.67], [0.96, 2.08, 1.69], [5.19, 4.46, 6.14], [4.68, 8.84, 7.34], [4.77, 1.36, 1.17], [7.64, 10.03, 1.64], [10.46, 5.07, 6.16], [6.0, 3.05, 9.58], [1.39, 9.88, 3.94], [0.78, 0.74, 7.69], [5.94, 1.9, 4.26], [8.82, 7.75, 4.21], [2.86, 4.62, 0.69], [8.51, 2.54, 6.96], [1.57, 10.01, 0.23], [10.38, 4.19, 9.45], [2.22, 6.88, 5.83], [4.9, 8.33, 0.42]], "Mg": [[2.32, 7.43, 9.29], [10.33, 9.01, 6.45], [6.57, 0.09, 9.33], [2.85, 7.29, 2.43], [7.53, 10.14, 6.37], [0.55, 4.92, 2.96], [5.82, 5.67, 2.45], [3.17, 1.12, 5.77], [7.78, 4.39, 4.5], [9.23, 1.25, 9.8], [2.72, 4.08, 7.87], [9.52, 1.67, 4.08], [3.68, 3.94, 3.56], [3.52, 1.12, 8.51], [4.98, 5.82, 8.88], [9.25, 8.91, 9.56]], "O": [[6.84, 3.2, 6.02], [8.83, 0.92, 5.92], [5.82, 4.98, 4.29], [2.3, 2.15, 7.37], [8.7, 8.13, 1.0], [8.38, 8.33, 6.21], [8.92, 4.79, 7.75], [9.87, 5.77, 10.65], [4.91, 8.17, 5.5], [0.88, 4.72, 7.84], [0.26, 7.1, 6.42], [10.0, 10.06, 8.1], [8.6, 5.95, 5.34], [7.61, 4.88, 1.87], [1.19, 10.5, 5.96], [4.8, 7.76, 9.16], [10.17, 2.27, 8.28], [4.32, 3.33, 0.24], [2.02, 10.64, 9.05], [2.75, 0.79, 1.19], [6.62, 4.99, 9.76], [6.06, 6.07, 7.16], [6.67, 2.15, 0.67], [0.17, 0.8, 0.29], [0.47, 8.35, 10.11], [2.13, 3.55, 2.42], [1.23, 3.51, 10.59], [3.38, 10.56, 4.17], [6.49, 9.52, 7.87], [10.13, 3.27, 2.44], [8.73, 0.85, 2.25], [6.11, 0.17, 5.22], [4.26, 2.78, 5.23], [3.06, 5.57, 9.57], [4.0, 10.62, 7.09], [1.48, 6.1, 1.53], [7.3, 8.74, 3.36], [10.2, 9.11, 4.43], [9.91, 6.56, 2.99], [3.91, 5.53, 2.22], [2.73, 7.92, 7.44], [1.25, 5.2, 4.81], [6.17, 6.94, 0.97], [5.81, 10.05, 0.46], [2.92, 8.4, 0.28], [4.82, 2.6, 2.73], [5.93, 0.35, 2.69], [9.02, 3.11, 10.48], [4.47, 8.38, 2.44], [0.7, 1.03, 3.39], [4.96, 1.23, 9.68], [0.98, 9.03, 2.04], [8.19, 7.3, 9.1], [2.26, 7.96, 4.2], [8.22, 10.38, 10.36], [7.66, 2.67, 3.63], [3.4, 5.31, 6.34], [7.38, 1.87, 8.55], [9.62, 3.41, 5.38], [4.76, 3.78, 8.11]]}}, "density": {"method": "The volume that VASP's r²SCAN+rVV10 gave after the learned potential's quench.", "known_error": "It was 4% from the measured density (root mean square) in 45 oxide glasses and dense films.", "g_per_cm3": 7.22}, "thermal_conductivity": {"method": "Calculated by the harmonic theory of Allen and Feldman, in r²SCAN+rVV10 without spin, by our plane-wave PAW DFT code. That relaxed the cell's atoms again at its volume, to 0.003 eV/Å, and found its force constants by perturbation theory, at 500 eV and Γ. They were interpolated to 4×4×4 wavevectors, with the long-ranged forces of the Born charges. A mode's diffusivity sums its couplings to the others by the heat flux, and we gave that sum's delta function a Gaussian's standard deviation of 1.2 meV, which is four spacings of the lower half of the modes. The modes have Bose–Einstein statistics, and the structure is frozen at every temperature. Anharmonicity, the long free paths of sound waves, any electrons' heat and a film's interfaces are left out.", "known_error": "It usually reads low, and it failed its check on films. For about 55 bulk oxide glasses at room temperature, it gave a median 0.8 of the measured value, and 0.65 to 1.1 for eight in ten. About a quarter of those were measured as diffusivities, which we multiplied by our own heat capacities. For 19 oxide and nitride films the median was 0.8 too, but that range was 0.5 to 1.6, and it predicted the changes between one laboratory's films no better than assuming none. In–Zn and In–Ga–Zn oxides read 0.45 to 0.75, and no oxide of Hf or Zr could be checked. Other temperatures are nearly unchecked, and the cold values can be much lower still, as Si₃N₄'s was at 100 K.", "at_300_k_w_per_m_k": 0.822, "along_x_y_and_z_at_300_k_w_per_m_k": [0.841, 0.745, 0.879], "by_temperature_w_per_m_k": {"100 K": 0.397, "150 K": 0.558, "200 K": 0.677, "250 K": 0.762, "300 K": 0.822, "400 K": 0.896, "500 K": 0.936, "600 K": 0.96}}, "dielectric_response": {"method": "Perturbation theory in r²SCAN+rVV10 by our DFT code, on a shifted 2×2×2 mesh, with the ions' part from the harmonic modes at Γ. One soft mode can dominate that part in a cell.", "known_error": "These weren't themselves checked against measurements. In 356 oxide cells both constants were a median 2% above those of a method in VASP, whose static constant erred by about 25% against measured oxides. That one was 1.6 to 1.8 times too high for five of nine films with much La or Zr, and only 0.4 to 0.6 of the four highest measured constants, those of Nb₂O₅, SrTa₂O₆, LaLuO₃ and a bismuth borate.", "electronic_dielectric_constant": 3.76, "static_dielectric_constant": 16.3, "mean_born_charges_e": {"Hf": 4.8, "Mg": 2.12, "O": -2.33}}, "notes_on_the_results": {"remarks": ["1 of the 6 melts showed Bragg peaks at first, and ended amorphous only when cooled again, faster."]}, "run_times": ["r²SCAN+rVV10 relaxation, perturbation theory with a field and Allen–Feldman sums in our DFT code (98 atoms): 1,207 s on 16 vCPUs (AMD EPYC)."]}